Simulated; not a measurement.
{"formula": "Ti3Te4", "space_group": "C2/m", "property": "surface energy and work function", "of": {"face": "(4 0 -1)", "termination": "half a plane of TiTe2, with Ti at 1.11 Å beneath it as cut"}, "method": {"name": "r²SCAN+rVV10 on a slab", "program": "dft", "known_error": "In our r²SCAN tests on four faces of Fe and Ni, work functions were 0.25 to 1.0 eV too low, and Fe's mean surface energy matched measurement; other magnets' are untested."}, "notes": ["The slab was started in the crystal's magnetic order, and no other was tried at the face.", "The surface stress is rough: in our test on one face of a metal, it went from 0.8 to 1.9 N/m with the mesh and the thickness.", "The moments are sizes, for each element's outermost atoms, however deep those lie. Each is within a sphere whose radius is about 0.4 of its atom's shortest bond, so a change in that bond at the face changes the value by that alone.", "The cut leaves half of one plane on each side, and a face that ends in a whole plane can have very different values.", "The cut breaks 10.5 Ti–Te (2.79 to 3.00 Å) and 2.1 Ti–Ti (3.23 Å) bonds per nm², for the two new faces together.", "The slab is bare and stoichiometric. A learned potential (PET-OMat) chose its cut and starting positions, from which r²SCAN+rVV10 relaxed it. A reconstruction may have been missed, and no other thickness was tried.", "The values leave out spin–orbit coupling.", "The remaining notes are on the crystal's structure and ground state.", "r²SCAN+rVV10 can give a metal moments that are too large, or that the real one lacks, and can choose the wrong order."], "structure": {"cell": {"a": 14.508, "b": 3.856, "c": 6.979, "beta": 117.91}, "sites": [["Ti", "2a", 0, 0, 0], ["Ti", "4i", 0.2506, 0, 0.2981], ["Te", "4i", 0.1092, 0, 0.4517], ["Te", "4i", 0.3634, 0, 0.0308]], "relaxed_in": "r²SCAN+rVV10", "starting_structure": "a calculated one from the Materials Project", "slab": {"atoms": 42, "thickness_A": 10.9, "surface_cell": {"a": 7.71, "b": 12.5, "gamma": 81.1}}}, "values": {"surface_energy_J_per_m2": 0.67, "work_function_eV": 3.97, "tensile_surface_stress_averaged_over_directions_N_per_m": 0.2, "outer_atoms_move_out_from_slab_middle_A": {"Ti": -0.41, "Te": 0.05}, "moment_within_spheres_of_topmost_atoms_μB": {"Ti": 1.21}, "their_moment_within_spheres_in_the_crystal_μB": {"Ti": 1.07}}, "ground_state": {"method": "r²SCAN+rVV10", "program": "dft", "energy_above_hull_meV_per_atom": 0, "magnetic_order": "ferrimagnetic"}, "notes_on_the_results": {"notes": ["The remaining notes are on the crystal's structure and ground state.", "Spin–orbit coupling takes the ground state's density of states at the Fermi level from 0.54 to 0.69 per eV per atom."]}, "run_times": {"this_property": ["The learned potential PET-OMat, first guess at the structure, which DFT may not use (7 atoms): 8 s on 4 vCPUs (AMD EPYC).", "The learned potential PET-OMat, screening and relaxations of candidate slabs, 3 runs (at most 96 atoms): from 49 s (1 face) to 3.0 min (15 faces) on 16 vCPUs, summing to 4.8 min.", "r²SCAN+rVV10 relaxation in a fixed cell, 4 runs (spin-polarised, cell with vacuum): from 6.7 min (14 atoms, 50 k-points, 4 steps) to 1.7 h (42 atoms, 16 k-points, 7 steps) on 16 vCPUs, summing to 2.5 h.", "r²SCAN+rVV10 single point, 4 runs (spin-polarised): from 2.2 min (7 atoms, 1,188 k-points) to 3.8 min (7 atoms, 1,320 k-points) on 16 vCPUs (AMD EPYC), summing to 13 min.", "r²SCAN+rVV10 single point, 2 runs (42 atoms, spin-polarised, cell with vacuum): 13 min (40 k-points) and 30 min (36 k-points) on 32 vCPUs (AMD EPYC).", "Together these used 68 vCPU-hours.", "These runs were for 3 cuts of its faces together."]}}